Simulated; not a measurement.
{"formula": "Rb2BaCr2O8", "space_group": "R-3m", "property": "vacancy", "of": {"defect": "O vacancy", "site": ["O", "6c", 0, 0, 0.3295], "charge": 0}, "method": {"name": "r²SCAN supercell, relaxed in a fixed cell", "program": "dft", "known_error": "In 25 pure metals the vacancy's energy was 0.3 eV from the measured one on average and up to 1.1 eV off, and O's in twelve oxides 0.8 eV and up to 1.9; no alloy or metallic compound was checked, and of magnetic compounds only two oxides, whose O vacancies were 0.3 and 0.9 eV too high."}, "notes": ["It is in a supercell of 65 atoms that repeats every 10.0 Å.", "In the compound the chemical potential of O is at most its element's, and wherever it is lower, the vacancy costs less by as much.", "Only the neutral defect was calculated, though in a crystal with a gap a charged one may cost less.", "An element's sites are numbered in the order in which the structure lists them.", "The remaining notes are on the crystal's structure and ground state.", "In a chromate or an alkali metal's vanadate, the gap in r²SCAN can be too wide, as four were by 15 to 23% in our tests."], "structure": {"cell": {"a": 5.788, "c": 22.318}, "sites": [["Rb", "6c", 0, 0, 0.2007], ["Ba", "3a", 0, 0, 0], ["Cr", "6c", 0, 0, 0.4027], ["O", "6c", 0, 0, 0.3295], ["O", "18h", 0.1548, 0.8452, 0.5731]], "relaxed_in": "r²SCAN", "starting_structure": "a calculated one from the Materials Cloud three-dimensional crystals database, as copied in the data set Massive Atomic Diversity"}, "values": {"formation_energy_with_its_atom_put_in_its_element_eV": 3.86, "the_same_with_no_atom_moved_eV": 4.48, "element_as": "O₂ molecules", "change_of_net_moment_muB": 0.0}, "ground_state": {"method": "r²SCAN", "program": "dft", "energy_above_hull_meV_per_atom": 0, "magnetic_order": "none"}, "notes_on_the_results": {"notes": ["Of the sites that DFT relaxed, the cheapest is O1.", "Relaxing moves the nearest atom, Cr, by 0.12 Å outwards. The only distance that shortens by 0.4 Å or more, to under 3.6 Å, is Ba–O, from 3.34 to 2.89 Å.", "The crystal's gap in r²SCAN is 3.31 eV, and the vacancy leaves 2.0 electrons in it, about 2.5 eV above the valence band.", "A learned potential (PET-OMat) gave DFT its first guesses, and found no other low minimum by pushing the atoms around this vacancy. Also relaxed: O2, 0.12 eV higher (its largest move is O's 0.84 Å, its shortest new contact is Ba–O at 2.67 Å and its highest filled level lies about 2.4 eV above the valence band)."]}, "run_times": {"this_property": ["The learned potential PET-OMat, relaxations of a supercell with a vacancy (64 atoms, 2 defect positions): 3.4 min on 16 vCPUs (AMD EPYC).", "r²SCAN relaxation in a fixed cell, 4 runs (8 k-points): from 35 s (64 atoms, 6 steps) to 71 s (64 atoms, 8 steps) on 16 vCPUs (Intel Xeon), summing to 3.6 min.", "r²SCAN single point, 8 runs: from 19 s (64 atoms, 8 k-points) to 2.7 min (64 atoms, 8 k-points, spin-polarised) on 16 vCPUs (Intel Xeon), summing to 8.3 min.", "r²SCAN single point, 2 runs (13 atoms): 15 s (40 k-points) and 25 s (90 k-points) on 4 vCPUs (Intel Xeon).", "Together these used 4.1 vCPU-hours.", "Its runs, timed or not, include those on the perfect crystal, but not any shared ones behind its element's energy."]}}